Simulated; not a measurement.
{"title": "On InF₃(01-12), SiCl₄ hands one Cl to one In atom that has 1 already, and leaves with one of the surface's halogen atoms", "sort": "barrier of a ligand exchange", "process": "A model of a step in thermal atomic layer etching. Materials and reagents are varied systematically, so this pair needn't be a known or workable etch.", "equation": "F* + SiCl₄ → Cl* + SiFCl₃", "notation": "A star marks what is bound to the surface. Each gas is the one written molecule, though some would condense or form dimers, as those of Al and Ga do strongly.", "surface": "InF₃(01-12). The reacting atom is one of the top In atoms, chosen for its low coordination. Before any exchange it has 6 F as neighbours, of which no F is terminal. Only paths that hand the ligand to that atom were searched. It already carries 1 Cl in place of as many of the surface's F, in the lowest form that a search with the potential and DFT's relaxations found.", "series": [{"series": "On fluorides and fluorinated surfaces, SiCl₄ hands one Cl to a metal atom that has 1 already, and leaves with one of the surface's halogen atoms", "what_changes": "the surface", "here": "InF₃(01-12)"}, {"series": "On InF₃(01-12), a reagent hands one Cl to one In atom that has 1 already, and leaves with one of the surface's halogen atoms", "what_changes": "the reagent", "here": "SiCl₄"}, {"series": "On InF₃(01-12), SiCl₄ hands one Cl after another to one In atom", "what_changes": "the number that the atom has already", "here": 1}], "method": {"slab": "The slab was cut from the crystal, at r²SCAN+rVV10's lattice, as a stoichiometric and nonpolar one whose ending the learned potential PET-MAD chose. Both its sides were relaxed in r²SCAN+rVV10 before its lowest atoms were held. As it relaxed, the face rebuilt itself, so that its top octahedra share edges in pairs, and none has a terminal F. For this record DFT relaxed all but the 24 held atoms of the slab's 96 (In₂₄ClF₇₁), in a periodic cell of 11.46 by 11.74 Å at 61° (1.17 nm²) that is 27.5 Å high.", "dft": "Plane-wave PAW DFT, with a cutoff of 570 eV (around which the plane waves fade out), the Γ point alone, Gaussian smearing of 0.02 eV and a dipole correction. Each gas is one molecule in a box, at the same cutoff. Structures were converged on r²SCAN+rVV10's own forces, to 0.03 eV/Å unless a doubt says otherwise, by our optimiser, in which a learned potential only chooses the next point. Each energy is then a single point with a search for lower electronic states, magnetic ones included. The values in HSE06-D3(BJ), rev-vdW-DF2, RPBE and ωB97M-V are such single points on r²SCAN+rVV10's structures, and not those methods' own minima or saddles. RPBE has no dispersion term, so can put a state that dispersion binds, as it does a large adsorbed molecule, far too high.", "search": "Paths were searched with the potential PET-MAD (PET-MAD-S 1.6, learned from r²SCAN without spin), with D3(BJ) added. From 64 choices of reacting atoms it relaxed 221 poses with the bonds half made, tried to climb from 23 of them to saddles, and drove the bonds from 52 other starts, and found 18 paths, repeats included. The choices were of these sorts: Si goes to a bridging F of the same In atom; Si goes to a bridging F that isn't bonded to that In atom. 3 of the lowest paths were then tried in DFT. The record gives one that runs downhill from the gas if there is one, and otherwise the lowest, preferring those without side reactions. Each saddle has a negative curvature in DFT, and was followed down on both sides. A lower path, or another reaction altogether, may exist. Any barrier between the gas and the path's start wasn't searched for in DFT. Where a path's products lie above its saddle, it was ranked mostly by their energy in the potential. The chosen path began with the reagent's centre already on the anion, so DFT also sought the way there, by drawing that bond apart. The given path starts with the steps that it found.", "zero_point_terms": "They are harmonic, from the vibrations of 15 atoms at and around the reacting bonds, with all the others held.", "warnings": "The optimiser's points go through the program's interface for dynamics, which can warn of a trajectory's energy whenever the search jumps to an unrelated structure. A real change of electronic state at a given structure shows against its single point, and is then listed as a doubt."}, "known_errors": ["This sort missed our check against the temperatures at which chlorosilanes begin to exchange Cl for F on fluoride powders, which tests only an order. Over 14 cases, the path's highest point over the free reagent in r²SCAN+rVV10 put 16 of 22 like pairs (73%) in the measured order, where the mark was 75% and chance gives 50%. No other reagent or sort of surface was tested. Si(CH₃)₄, which doesn't react, lay above SiCl₄ on 5 of the 5 fluorides that have both values, where the mark was 5 of 6. No single step's measured barrier was found.", "A search with twice the effort and another seed led DFT to a highest saddle or a product over 0.1 eV lower in 8 of 28 repeated cases (by up to 1.19 eV), and to another sort of outcome in 3. On bare oxides alone, it found a lower one in 4 of 7. A finer k-mesh changed 14 cases' energies by 0.003 eV on average (0.4% of their mean size), and by at most 0.01.", "Molecules and crystals passed our check of the changes between like cases, against measured or tabulated enthalpies, which include the vibrations that these energies lack. r²SCAN+rVV10's mean errors, with their shares of the enthalpies' mean size, were 0.17 eV (5%) for 19 sublimations of halides, 0.10 eV (9%) for 13 gaseous dimers and adducts, 0.31 eV (33%) for 9 gas reactions that each exchange two to four F for Cl (half of it from InF₃ alone) and 0.33 eV (35%) for 4 reactions that form gaseous acetylacetonates. In the first two groups its values mostly lie above the enthalpies. On r²SCAN+rVV10's structures the four shares were 4, 8, 50 and 52% in HSE06-D3(BJ); 11, 10, 39 and 46% in rev-vdW-DF2; 43, 42, 41 and 53% in RPBE; 4, 5, 35 and 24% in ωB97M-V.", "Energies are electronic ones, extrapolated to no smearing, with no zero-point, thermal or entropy terms and no spin–orbit coupling. They hold for this slab and coverage, and the slab's size wasn't varied for this case.", "No deeper bound state was searched for in this case."], "doubts": ["Some of these results are doubtful; see the notes after them."], "reacting_bonds": {"site_and_mechanism": "Si goes to a bridging F that isn't bonded to that In atom", "bonds_to_form": ["Cl100–In22", "Si97–F89"], "bonds_to_break": ["Si97–Cl100"]}, "outcome": "Two saddles were found on the path. The step's largest rise is from the path's end to the products apart.", "values": [{"quantity": "barrier", "definition": "The energy of saddle 2 less that of the adsorbed complex. It's the path's largest rise from a minimum to a later saddle. The path itself starts 0.08 eV above the latter, and no barrier between those two was calculated.", "eV": {"r²SCAN+rVV10": 0.65, "HSE06-D3(BJ)": 0.7, "rev-vdW-DF2": 0.66, "RPBE": 1.01, "ωB97M-V": 0.7}, "agreement": "The slab's 4 methods with dispersion span 0.05 eV, or 8% of r²SCAN+rVV10's value.", "zero_point_term_to_add_eV": {"r²SCAN+rVV10": 0.0}}, {"quantity": "saddle's energy from the gas", "definition": "The energy of saddle 2 less that of the reactants apart. It's negative where the saddle lies below the gas's level.", "eV": {"r²SCAN+rVV10": 0.15, "HSE06-D3(BJ)": 0.21, "rev-vdW-DF2": 0.31, "RPBE": 1.41, "ωB97M-V": 0.21}, "agreement": "The slab's 4 methods with dispersion agree on the sign, and span 0.16 eV, or 107% of r²SCAN+rVV10's value. RPBE, without dispersion, has the same sign as r²SCAN+rVV10.", "zero_point_term_to_add_eV": {"r²SCAN+rVV10": 0.01}}, {"quantity": "reverse barrier, with further reactions", "definition": "The energy of saddle 2 less that of the path's end. It's the largest such rise on the way back from the path's end. It isn't that of the equation as written, since other bonds have changed too (in the path's end, In22–Cl96 parted).", "eV": {"r²SCAN+rVV10": 1.09, "HSE06-D3(BJ)": 1.08, "rev-vdW-DF2": 1.07, "RPBE": 1.14, "ωB97M-V": 1.15}, "agreement": "The slab's 4 methods with dispersion span 0.08 eV, or 7% of r²SCAN+rVV10's value.", "zero_point_term_to_add_eV": {"r²SCAN+rVV10": -0.01}}, {"quantity": "largest rise, with further reactions", "definition": "Each method's own largest rise from one state to a later one, between the reactants and the products, among the states that it calculated. In r²SCAN+rVV10 it's from the path's end to the products apart. It isn't that of the equation as written, since other bonds have changed too (in the surface after the step, In22–Cl96 parted; in the path's end, In22–Cl96 parted).", "eV": {"r²SCAN+rVV10": 0.95, "HSE06-D3(BJ)": 0.88, "rev-vdW-DF2": 0.7, "RPBE": 1.41, "ωB97M-V": 0.91}, "agreement": "The slab's 4 methods with dispersion span 0.25 eV, or 26% of r²SCAN+rVV10's value.", "zero_point_term_to_add_eV": {"r²SCAN+rVV10": -0.02}}, {"quantity": "adsorption energy", "definition": "The energy of the adsorbed complex less that of the reactants apart. It's negative where the gas binds, before it reacts. Only places near the reacting sites were searched.", "eV": {"r²SCAN+rVV10": -0.49, "HSE06-D3(BJ)": -0.5, "rev-vdW-DF2": -0.36, "RPBE": 0.4, "ωB97M-V": -0.49}, "agreement": "The slab's 4 methods with dispersion agree on the sign, and span 0.14 eV, or 29% of r²SCAN+rVV10's value. RPBE, without dispersion, has the opposite sign to r²SCAN+rVV10.", "zero_point_term_to_add_eV": {"r²SCAN+rVV10": 0.02}}, {"quantity": "reaction energy, with further reactions", "definition": "The energy of the products apart less that of the reactants apart. It's negative where the step releases energy. The surface after was relaxed from this path's end, and may not be in its lowest form. It isn't that of the equation as written, since other bonds have changed too (in the surface after the step, In22–Cl96 parted).", "eV": {"r²SCAN+rVV10": 0.01, "HSE06-D3(BJ)": 0.0, "rev-vdW-DF2": -0.06, "RPBE": 0.1, "ωB97M-V": -0.04}, "agreement": "The slab's 4 methods with dispersion lie on both sides of zero, and span 0.07 eV.", "zero_point_term_to_add_eV": {"r²SCAN+rVV10": 0.01}}, {"quantity": "reaction energy before anything leaves, with further reactions", "definition": "The energy of the path's end less that of the reactants apart. It isn't that of the equation as written, since other bonds have changed too (in the path's end, In22–Cl96 parted).", "eV": {"r²SCAN+rVV10": -0.94, "HSE06-D3(BJ)": -0.87, "rev-vdW-DF2": -0.76, "RPBE": 0.26, "ωB97M-V": -0.94}, "agreement": "The slab's 4 methods with dispersion agree on the sign, and span 0.18 eV, or 19% of r²SCAN+rVV10's value. RPBE, without dispersion, has the opposite sign to r²SCAN+rVV10.", "zero_point_term_to_add_eV": {"r²SCAN+rVV10": 0.02}}, {"quantity": "desorption energy of what leaves, with further reactions", "definition": "The energy of the products apart less that of the path's end. It includes the surface's relaxation afterwards, and no barrier to it was searched for. It isn't that of the equation as written, since other bonds have changed too (in the surface after the step, In22–Cl96 parted; in the path's end, In22–Cl96 parted).", "eV": {"r²SCAN+rVV10": 0.95, "HSE06-D3(BJ)": 0.88, "rev-vdW-DF2": 0.7, "RPBE": -0.17, "ωB97M-V": 0.91}, "agreement": "The slab's 4 methods with dispersion agree on the sign, and span 0.25 eV, or 26% of r²SCAN+rVV10's value. RPBE, without dispersion, has the opposite sign to r²SCAN+rVV10.", "zero_point_term_to_add_eV": {"r²SCAN+rVV10": -0.02}}, {"quantity": "reaction energy once the surface has settled", "definition": "The same equation's energy, with the surface after in the lowest form that a separate search found for the ligand on that atom. It was relaxed by DFT, at a cutoff of 570 eV throughout, and no path to it was calculated. This record's doubts don't cover that form.", "eV": {"r²SCAN+rVV10": -0.53, "rev-vdW-DF2": -0.52, "RPBE": -0.28, "HSE06-D3(BJ)": -0.52, "ωB97M-V": -0.52}, "agreement": "The slab's 4 methods with dispersion agree on the sign, and span 0.01 eV, or 2% of r²SCAN+rVV10's value. RPBE, without dispersion, has the same sign as r²SCAN+rVV10."}], "rate_constants": {"about": "log₁₀ of rates in s⁻¹ over one saddle at one site, by harmonic transition-state theory. Each takes its method's energies, and r²SCAN+rVV10's quantum vibrations of the atoms that the zero-point terms cover, with those under 50 cm⁻¹ raised to that. The spread is that of the methods with dispersion. It isn't the whole error, since tunnelling, other paths, anharmonic motion and the other atoms' entropy are left out. None is given where a barrier is too low for the theory, or from a molecule that the method binds by under 3kT. They haven't been checked against measurements, and aren't rates of growth or etching.", "tables": [{"of": "From the gas over saddle 2. It's for a free site and an ideal gas at 1 Torr, and holds while adsorbed molecules mostly desorb again. None is given where they would mostly fill the site.", "rates": [{"celsius": 150, "log10_per_second": {"r²SCAN+rVV10": -1.4, "HSE06-D3(BJ)": -2.0, "rev-vdW-DF2": -3.2, "RPBE": -16.3, "ωB97M-V": -2.0}, "spread_in_decades": 1.8}, {"celsius": 250, "log10_per_second": {"r²SCAN+rVV10": -0.8, "HSE06-D3(BJ)": -1.3, "rev-vdW-DF2": -2.3, "RPBE": -12.9, "ωB97M-V": -1.4}, "spread_in_decades": 1.5}, {"celsius": 350, "log10_per_second": {"r²SCAN+rVV10": -0.5, "HSE06-D3(BJ)": -0.9, "rev-vdW-DF2": -1.7, "RPBE": -10.6, "ωB97M-V": -0.9}, "spread_in_decades": 1.2}]}, {"of": "From the adsorbed complex over saddle 2. The molecule can desorb instead, so this doesn't rank gases by how readily they react. Another stretch of the step rises by more than this barrier, so the whole step can be slower.", "rates": [{"celsius": 150, "log10_per_second": {"r²SCAN+rVV10": 4.5, "HSE06-D3(BJ)": 3.8, "rev-vdW-DF2": 4.3, "RPBE": null, "ωB97M-V": 3.9}, "spread_in_decades": 0.7}, {"celsius": 250, "log10_per_second": {"r²SCAN+rVV10": 6.0, "HSE06-D3(BJ)": 5.4, "rev-vdW-DF2": 5.8, "RPBE": null, "ωB97M-V": 5.5}, "spread_in_decades": 0.6}, {"celsius": 350, "log10_per_second": {"r²SCAN+rVV10": 7.0, "HSE06-D3(BJ)": 6.5, "rev-vdW-DF2": 6.8, "RPBE": null, "ωB97M-V": 6.5}, "spread_in_decades": 0.5}]}]}, "states": {"about": "All of these are r²SCAN+rVV10's, unless a key names another method. An atom's number is its place in the cell, and a bonded neighbour is any atom within about 1.3 times the sum of the covalent radii, which at a saddle can be a mere contact. Energies count from the surface before the step, with any arriving gas far away. An imaginary wavenumber is from DFT's curvature along a direction that the optimiser's model gave, so its size is a lower limit. A slab's gap and edges are those of the whole thin slab at its k-points, surface states and underside included, so they aren't the material's own. Where a molecule has no bound empty level, its LUMO is a state of its box. The dipole is the whole cell's, and is positive where its positive end is on top.", "in_order": [{"state": "the surface before the step", "is": "a minimum", "bonded_neighbours_Å": {"In22": "F41 2.07, F42 2.08, F86 2.08, F88 2.10, F74 2.10, Cl96 2.55", "F89": "In17 2.13, In21 2.13"}, "bader_charges_e": {"In22": 2.16, "F89": -0.73}, "gap_eV": {"r²SCAN+rVV10": 3.77, "HSE06-D3(BJ)": 4.82}, "band_edges_from_the_vacuum_eV": {"r²SCAN+rVV10": {"highest_filled": -8.61, "lowest_empty": -4.83}, "HSE06-D3(BJ)": {"highest_filled": -9.32, "lowest_empty": -4.5}}, "dipole_e_Å": 0.0}, {"state": "the arriving gas", "is": "a molecule of SiCl₄", "lengths_Å": {"Si97–Cl100": 2.02}, "bonded_neighbours_Å": {"Si97": "Cl101 2.02, Cl98 2.02, Cl99 2.02, Cl100 2.02", "Cl100": "Si97 2.02"}, "bader_charges_e": {"Si97": 3.03, "Cl100": -0.76}, "homo_lumo_gap_eV": {"r²SCAN+rVV10": 7.08, "HSE06-D3(BJ)": 7.89}}, {"state": "the adsorbed complex", "is": "a minimum off the path, the lowest that was found with the gas whole, which may lie at another site", "energy_eV": -0.49, "lengths_Å": {"Si97–Cl100": 2.01, "Cl98–In23": 3.3, "Cl101–In19": 3.35}, "bonded_neighbours_Å": {"In19": "F77 2.06, F78 2.08, F80 2.09, F87 2.10, F76 2.10, F90 2.14", "In23": "F87 2.07, F85 2.08, F88 2.10, F68 2.10, F83 2.10, F91 2.13", "Si97": "Cl100 2.01, Cl99 2.02, Cl101 2.03, Cl98 2.03", "Cl98": "Si97 2.03", "Cl100": "Si97 2.01", "Cl101": "Si97 2.03"}, "bader_charges_e": {"In19": 2.23, "In23": 2.23, "Si97": 3.03, "Cl98": -0.74, "Cl100": -0.74, "Cl101": -0.74, "sum over the atoms from the gas": 0.05}, "gap_eV": {"r²SCAN+rVV10": 3.77, "HSE06-D3(BJ)": 4.8}, "dipole_e_Å": 0.14}, {"state": "the path's start", "is": "a minimum", "energy_eV": -0.41, "lengths_Å": {"Cl100–In22": 4.38, "Si97–F89": 3.05, "Si97–Cl100": 2.02}}, {"state": "saddle 1", "is": "a saddle", "energy_eV": -0.2, "lengths_Å": {"Cl100–In22": 4.07, "Si97–F89": 2.22, "Si97–Cl100": 2.02}, "angles_deg": {"Si97–Cl100–In22": 116, "Cl100–Si97–F89": 82}, "imaginary_wavenumber_per_cm": 108, "bonded_neighbours_Å": {"In22": "F42 2.08, F74 2.08, F86 2.09, F88 2.09, F41 2.09, Cl96 2.56", "F89": "In17 2.09, In21 2.52, Si97 2.22", "Si97": "Cl100 2.02, Cl98 2.04, Cl101 2.06, Cl99 2.11, F89 2.22", "Cl100": "Si97 2.02"}, "bader_charges_e": {"In22": 2.16, "F89": -0.79, "Si97": 3.02, "Cl100": -0.74}, "gap_eV": {"r²SCAN+rVV10": 3.29, "HSE06-D3(BJ)": 4.27}, "dipole_e_Å": -0.11, "other_bonds_since_the_reactants": "In21–Cl99 formed"}, {"state": "intermediate 1", "is": "a minimum", "energy_eV": -0.43, "lengths_Å": {"Cl100–In22": 4.36, "Si97–F89": 1.77, "Si97–Cl100": 2.05}, "other_bonds_since_the_reactants": "In21–Cl99 formed, and In21–F89 parted"}, {"state": "saddle 2", "is": "a saddle", "energy_eV": 0.15, "lengths_Å": {"Cl100–In22": 2.64, "Si97–F89": 1.64, "Si97–Cl100": 2.41}, "angles_deg": {"Si97–Cl100–In22": 124, "Cl100–Si97–F89": 84}, "imaginary_wavenumber_per_cm": 34, "bonded_neighbours_Å": {"In22": "F74 2.07, F88 2.10, F86 2.11, F42 2.15, F41 2.16, Cl100 2.64, Cl96 2.84", "F89": "Si97 1.64, In17 2.38", "Si97": "F89 1.64, Cl101 2.03, Cl98 2.10, Cl99 2.13, Cl100 2.41", "Cl100": "Si97 2.41, In22 2.64"}, "bader_charges_e": {"In22": 2.15, "F89": -0.87, "Si97": 3.05, "Cl100": -0.65}, "gap_eV": {"r²SCAN+rVV10": 2.89, "HSE06-D3(BJ)": 3.85}, "dipole_e_Å": -0.17, "other_bonds_since_the_reactants": "In21–Cl99 formed, and In21–F89 parted"}, {"state": "the path's end", "is": "a minimum", "energy_eV": -0.94, "lengths_Å": {"Cl100–In22": 2.36, "Si97–F89": 1.61, "Si97–Cl100": 5.03}, "bonded_neighbours_Å": {"In22": "F86 2.10, F42 2.10, F88 2.13, F74 2.14, F41 2.15, Cl100 2.36", "F89": "Si97 1.61, In17 2.35", "Si97": "F89 1.61, Cl101 1.98, Cl98 1.99, Cl99 2.04", "Cl100": "In22 2.36"}, "bader_charges_e": {"In22": 2.12, "F89": -0.86, "Si97": 3.13, "Cl100": -0.61}, "gap_eV": {"r²SCAN+rVV10": 2.68, "HSE06-D3(BJ)": 3.65}, "dipole_e_Å": 0.19, "other_bonds_since_the_reactants": "In9–Cl96 and In21–Cl99 formed, and In21–F89 and In22–Cl96 parted"}, {"state": "the surface after the step", "is": "a minimum", "lengths_Å": {"Cl100–In22": 2.34}, "bonded_neighbours_Å": {"In22": "F86 2.11, F42 2.11, F74 2.13, F88 2.14, F41 2.17, Cl100 2.34", "Cl100": "In22 2.34"}, "bader_charges_e": {"In22": 2.11, "Cl100": -0.6}, "gap_eV": {"r²SCAN+rVV10": 2.45, "HSE06-D3(BJ)": 3.41}, "band_edges_from_the_vacuum_eV": {"r²SCAN+rVV10": {"highest_filled": -7.81, "lowest_empty": -5.37}, "HSE06-D3(BJ)": {"highest_filled": -8.46, "lowest_empty": -5.04}}, "dipole_e_Å": -0.35, "other_bonds_since_the_reactants": "In9–Cl96 formed, and In22–Cl96 parted"}, {"state": "the leaving gas", "is": "a molecule of SiCl₃F", "lengths_Å": {"Si97–F89": 1.57}, "bonded_neighbours_Å": {"F89": "Si97 1.57", "Si97": "F89 1.57, Cl98 2.01, Cl101 2.01, Cl99 2.01"}, "bader_charges_e": {"F89": -0.86, "Si97": 3.14}, "homo_lumo_gap_eV": {"r²SCAN+rVV10": 7.46, "HSE06-D3(BJ)": 8.19}}]}, "structures": {"about": "Positions in Å of the reacting groups and the atoms that hold them, with the vacuum along +z. The minima and saddles are r²SCAN+rVV10's. The slab is periodic in its plane, so two bonded atoms may be printed a cell apart.", "the path's start": "In17 1.54 4.98 14.83; In21 -0.88 2.60 14.97; In22 1.96 -0.05 14.99; F41 0.34 1.06 15.66; F42 1.39 0.62 13.11; F74 3.20 1.53 15.57; F86 3.42 -1.04 13.88; F88 0.44 -1.50 14.88; F89 0.53 3.71 16.17; Cl96 3.32 -1.22 16.80; Si97 -0.03 3.44 19.15; Cl98 0.55 5.35 18.80; Cl99 -1.69 2.97 18.06; Cl100 1.47 2.15 18.75; Cl101 -0.54 3.27 21.10", "saddle 1": "In17 1.63 5.02 14.85; In21 -0.94 2.60 15.00; In22 1.98 -0.02 14.98; F41 0.32 1.08 15.62; F42 1.42 0.64 13.09; F74 3.20 1.58 15.54; F86 3.42 -1.06 13.89; F88 0.49 -1.48 14.87; F89 0.94 3.67 16.30; Cl96 3.34 -1.21 16.79; Si97 0.50 3.65 18.48; Cl98 1.27 5.53 18.30; Cl99 -1.38 3.25 17.60; Cl100 1.81 2.10 18.45; Cl101 -0.16 3.66 20.42", "saddle 2": "In17 1.74 5.01 14.87; In21 -1.20 2.42 14.84; In22 1.89 -0.02 15.19; F41 -0.14 0.73 15.18; F42 1.49 0.55 13.16; F74 3.23 1.54 15.39; F86 3.23 -1.19 14.07; F88 0.61 -1.69 15.16; F89 1.98 3.56 16.74; Cl96 3.72 -1.35 16.91; Si97 1.01 3.32 18.03; Cl98 0.81 5.38 18.34; Cl99 -1.02 3.01 17.44; Cl100 1.41 0.98 17.60; Cl101 1.53 2.85 19.94", "the path's end": "In17 1.81 5.01 14.60; In21 -1.14 2.35 14.80; In22 1.95 0.00 15.09; F41 0.26 1.18 15.70; F42 1.58 0.67 13.13; F74 3.24 1.65 15.52; F86 3.58 -1.06 14.30; F88 0.43 -1.35 14.46; F89 1.77 4.02 16.74; Cl96 5.91 -1.68 16.83; Si97 0.90 3.76 18.06; Cl98 1.01 5.42 19.17; Cl99 -1.03 3.49 17.45; Cl100 2.17 -1.03 17.20; Cl101 1.62 2.13 18.93"}, "notes_on_the_results": {"doubts": ["By the path's end, In22–Cl96 parted too. The equation doesn't show that, and the energies include it.", "DFT also followed a path whose top lies 0.11 eV lower. It was passed over for a side reaction or for its product, so there may be an easier way.", "This path leaves the surface 0.54 eV above its lowest form, so its reaction energy, and any rise to its products, overstate what the exchange has to cost."]}, "run_times": ["search for low forms with the learned potential PET-MAD and D3(BJ), 2 runs (96 atoms): 831 to 873 s each on 16 vCPUs (AMD EPYC, Intel Xeon).", "r²SCAN+rVV10 relaxation, with the learned potential PET-MAD choosing the steps, 13 runs (96 to 101 atoms): 25 to 78 s each on 16 vCPUs (AMD EPYC, Intel Xeon).", "r²SCAN+rVV10 single point, with a search for lower electronic states, 18 runs (96 to 101 atoms): 36 to 178 s each on 16 vCPUs (AMD EPYC, Intel Xeon).", "search for a molecule's low forms with the learned potential OrbMol-v2, 2 runs (5 atoms): 13 to 18 s each on 8 vCPUs (AMD EPYC).", "search for the step's paths with the learned potential PET-MAD and D3(BJ) (101 atoms): 9,032 s on 16 vCPUs (AMD EPYC).", "r²SCAN+rVV10 relaxation of a molecule in the DFT code, with the learned potential PET-MAD choosing the steps, 3 runs (5 atoms): 16 to 34 s each on 8 vCPUs (AMD EPYC, Intel Xeon).", "r²SCAN+rVV10 single point of a molecule in the DFT code, with a search for lower electronic states, 5 runs (5 atoms): 22 to 49 s each on 8 vCPUs (AMD EPYC, Intel Xeon).", "r²SCAN+rVV10 search for saddles and their ends in the DFT code, with the learned potential PET-MAD choosing the steps, 2 runs (101 atoms): 746 to 1,077 s each on 16 vCPUs (Intel Xeon).", "rev-vdW-DF2 single point of a molecule in the DFT code, with a search for lower electronic states, 4 runs (5 atoms): 15 to 26 s each on 8 vCPUs (AMD EPYC).", "RPBE single point of a molecule in the DFT code, with a search for lower electronic states, 4 runs (5 atoms): 8 to 12 s each on 8 vCPUs (AMD EPYC).", "HSE06-D3(BJ) single point of a molecule in the DFT code, with a search for lower electronic states, 4 runs (5 atoms): 16 to 29 s each on 8 vCPUs (AMD EPYC).", "ωB97M-V single point of a molecule in the DFT code, with a search for lower electronic states, 4 runs (5 atoms): 55 to 99 s each on 8 vCPUs (AMD EPYC).", "rev-vdW-DF2 single point, with a search for lower electronic states, 4 runs (96 atoms): 29 to 62 s each on 16 vCPUs (AMD EPYC, Intel Xeon).", "RPBE single point, with a search for lower electronic states, 4 runs (96 atoms): 19 to 130 s each on 16 vCPUs (AMD EPYC, Intel Xeon).", "HSE06-D3(BJ) single point, with a search for lower electronic states (96 atoms): 19 s on one H100.", "ωB97M-V single point, with a search for lower electronic states, 2 runs (96 atoms): 22 to 24 s each on one H100.", "rev-vdW-DF2 single points on 5 structures in the DFT code, with a search for lower electronic states (101 atoms): 417 s on 16 vCPUs (Intel Xeon).", "RPBE single points on 5 structures in the DFT code, with a search for lower electronic states (101 atoms): 166 s on 16 vCPUs (Intel Xeon).", "HSE06-D3(BJ) single points on 5 structures in the DFT code, with a search for lower electronic states (101 atoms): 63 s on one H100.", "ωB97M-V single points on 5 structures in the DFT code, with a search for lower electronic states (101 atoms): 116 s on one H100.", "r²SCAN+rVV10 force constants by finite differences in the DFT code, 6 runs (96 to 101 atoms): 586 to 1,262 s each on 16 vCPUs (AMD EPYC, Intel Xeon).", "r²SCAN+rVV10 force constants by finite differences in the DFT code, 2 runs (5 atoms): 74 to 100 s each on 8 vCPUs (AMD EPYC).", "HSE06-D3(BJ) single point, with a search for lower electronic states, 3 runs (96 atoms): 14 to 15 s each on one H200.", "ωB97M-V single point, with a search for lower electronic states, 2 runs (96 atoms): 20 to 23 s each on one H200.", "r²SCAN+rVV10 relaxation of a molecule in the DFT code, with the learned potential OrbMol-v2 choosing the steps, 2 runs (5 atoms): 16 to 17 s each on 16 vCPUs (AMD EPYC)."]}